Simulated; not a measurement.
{"formula": "Hf3Zr3CoAs2", "space_group": "P-62m", "property": "relaxed structure and formation energy", "method": {"name": "r²SCAN", "program": "dft", "known_error": "On compounds other than oxides and halides in our tests, it missed measured formation enthalpies by 0.06 eV per atom and volumes by 1.6% on average. Its competing phases and elements may have used any of our builds. Put on one zero, their energies agreed within 0.13 meV per atom in nine of ten, but about one magnetic run in fifty ended in another state."}, "notes": ["A learned potential took the relaxation's first steps, and DFT finished it. No distortion of lower symmetry was looked for, except any that an order of spins or orbitals brings, so the crystal may be unstable against one.", "The values with spin–orbit coupling rest on a further run, with no atom moved. All the others leave it out.", "The hull is built from a list of measured and predicted phases of these elements, in the same method. Most of those were relaxed by a learned potential and then loosely by DFT, which in a few left the potential's cell as it was.", "In our tests the cohesive energies of 22 transition metals missed by 0.4 eV per atom on average, and a compound carries its elements' errors in proportion.", "The states at the Fermi level are averaged over about 0.1 eV.", "Our list of phases has no other structure of this formula, so none was compared.", "r²SCAN puts the magnetic metals Cr, Fe and Co too low in energy beside many of their compounds, so one that has been made can seem unstable, most of all where that element is among its competing phases. In our tests, the formation energies of CoSb, Co₂P, Zr₂Co, HfCo₂, FeGe, FeSi and Cr₃Si lay about 0.1 to 0.2 eV per atom above measured ones, but those of Pt's alloys with Cr or Fe (CrPt₃, FePt, FePt₃ and Fe₃Pt) lay about as far below."], "values": {"formation_energy_eV_per_atom": -0.786, "energy_above_hull_meV_per_atom": 0, "cohesive_energy_eV_per_atom": 5.97, "band_gap_eV": 0.0, "states_at_fermi_level_per_eV_per_atom": 0.67, "unenhanced_sommerfeld_coefficient_mJ_per_K2_per_mol_of_atoms": 1.58, "density_g_per_cm3": 9.88, "volume_Å3_per_atom": 19.01, "magnetic_order": "none", "formation_energy_with_spin_orbit_eV_per_atom": -0.79, "band_gap_with_spin_orbit_eV": 0.0, "states_at_fermi_level_with_spin_orbit_per_eV_per_atom": 0.68, "dimensions_of_bonding": 3, "is_polar": false, "nearest_neighbours_Å": {"Hf–Co": 2.54, "Zr–As": 2.87}, "neighbours": {"Hf": "2 Co at 2.54 Å (88° apart), 2 As at 2.88 Å, 6 Zr (2 at 3.12 and 4 at 3.21 Å) and 4 Hf (2 at 3.16 and 2 at 3.54 Å)", "Zr": "4 As at 2.87 Å, 1 Co at 3.07 Å, 6 Hf (2 at 3.12 and 4 at 3.21 Å) and 2 Zr at 3.54 Å", "Co": "6 Hf at 2.54 Å and 3 Zr at 3.07 Å", "As": "6 Zr at 2.87 Å and 3 Hf at 2.88 Å"}, "shortest_distances_of_other_pairs_Å": {"Co–Co": 3.54}, "lowest_mixture_of_other_formulas": [{"formula": "Hf3As", "space_group": "C2/c", "share_of_atoms": 0.296, "formation_energy_eV_per_atom": -0.719, "structure_is_from": "the Materials Project"}, {"formula": "Zr7As4", "space_group": "C2/m", "share_of_atoms": 0.244, "formation_energy_eV_per_atom": -1.126, "structure_is_from": "the Materials Project"}, {"formula": "Zr3As", "space_group": "P4_2/n", "share_of_atoms": 0.237, "formation_energy_eV_per_atom": -0.834, "structure_is_from": "the Materials Project"}, {"formula": "HfCo", "space_group": "Pm-3m", "share_of_atoms": 0.222, "formation_energy_eV_per_atom": -0.412, "structure_is_from": "the Materials Project"}], "energy_above_that_mixture_meV_per_atom": -8}, "structure": {"cell": {"a": 7.469, "c": 3.542}, "sites": [["Hf", "3f", 0.2442, 0, 0], ["Zr", "3g", 0.5884, 0, 0.5], ["Co", "1b", 0, 0, 0.5], ["As", "2c", "1/3", "2/3", 0]], "relaxed_in": "r²SCAN", "before_relaxation": {"source": "a calculated one from the Open Quantum Materials Database", "space_group": "P-62m", "cell": {"a": 7.5, "c": 3.538}, "sites": [["Hf", "3f", 0.2448, 0, 0], ["Zr", "3g", 0.5877, 0, 0.5], ["Co", "1b", 0, 0, 0.5], ["As", "2c", "1/3", "2/3", 0]]}}, "notes_on_the_results": {"notes": ["Through its 4 As, Zr shares edges with 6 Zr, and corners with 8 Zr (Zr–As–Zr 134°). That count leaves out Hf and Co.", "The formation energy is relative to hcp Hf, ω-Zr (lower in r²SCAN than its usual form), ferromagnetic fcc Co (lower in r²SCAN than its usual form) and black As (not its usual form).", "The relaxed crystal is itself among the listed phases, one from OQMD.", "No lower state came from starting with parallel or opposed spins."]}, "run_times": {"relaxation_and_ground_state": ["The learned potential PET-OMat, first guess at the structure, which DFT may not use (9 atoms): 9 s on 4 vCPUs (Intel Xeon).", "r²SCAN single point, 8 runs: from 16 s (9 atoms, 250 k-points, light settings) to 79 s (18 atoms, 5×5×5 k-mesh, spin-polarised, light settings) on 4 vCPUs (AMD EPYC), summing to 4.3 min.", "r²SCAN single point, 2 runs (18 atoms, 180 k-points, spin-polarised, light settings): 48 to 56 s each on 16 vCPUs (AMD EPYC).", "r²SCAN relaxation (9 atoms, 275 k-points, 6 steps): 43 s on 4 vCPUs (AMD EPYC).", "r²SCAN single point with band energies (9 atoms, 297 k-points, bands at 140 k-points): 17 s on 16 vCPUs (AMD EPYC).", "r²SCAN single point with density of states (9 atoms, 128 k-points, 1,024-point k-mesh for the density of states): 29 s on 4 vCPUs (AMD EPYC).", "r²SCAN+SOC single point with density of states (9 atoms, 128 k-points, 1,024-point k-mesh for the density of states): 38 s on 16 vCPUs (AMD EPYC).", "Together these used 65 vCPU-minutes."]}}